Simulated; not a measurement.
{"formula": "AgZn2AlS4", "space_group": "I-42m", "property": "point defect", "of": {"defect": "Li on Zn's site"}, "method": {"name": "HSE06 supercell at one k-point, with the atoms held where r²SCAN left them after a search in PBEsol, and corrected for its size", "program": "VASP 6.6.1, with our DFT code for the band gap and the permittivities, and pydefect 0.10.1 for the correction", "known_error": "Only two deep acceptors' levels were checked, which were 0.06 and 0.13 eV deeper than measured."}, "notes": ["Charges from +1 to −1 were calculated, in a supercell of 48 atoms whose images lie 10.2 Å apart. There, at one mean-value k-point, away from Γ, VASP relaxed six defect structures with PBEsol, and then, with r²SCAN, the best at each charge that the defect held. A relaxation stops, often at its first step in the second functional, once it is predicted to gain under 4 meV more in the first or 8 meV in the second, and that gain is counted. One that runs out of steps may have up to 50 meV left. The size correction (after Kumagai and Oba) uses a static permittivity of 8.1 to 8.3 by axis.", "Only the nearest neighbours are listed, so longer bonds may be left out.", "The remaining notes are on the crystal's structure and ground state.", "r²SCAN puts Cu's and Ag's filled d levels too high, so such a compound's gap is typically 0.6 to 1.1 eV too narrow, and can close."], "caution": "Some of these results are doubtful; see the notes after them.", "values": {"host_band_gap_eV": 3.09, "stable_charges": [0, -1], "transition_levels": [{"charges": "0/-1", "above_valence_band_eV": 0.41, "below_conduction_band_eV": 2.68}]}, "structure": {"cell": {"a": 5.538, "c": 10.63}, "sites": [["Ag", "2a", 0, 0, 0], ["Zn", "4d", 0, 0.5, 0.25], ["Al", "2b", 0, 0, 0.5], ["S", "8i", 0.2292, 0.2292, 0.3711]], "relaxed_in": "r²SCAN", "starting_structure": "a calculated one from the Alexandria database"}, "ground_state": {"method": "r²SCAN", "program": "our DFT code", "energy_above_hull_meV_per_atom": 13, "magnetic_order": "none"}, "notes_on_the_results": {"notes": ["VASP then ran HSE06 on three of the defect's structures and on the perfect cell, with the atoms held. Those are the states that were stable in r²SCAN or might become so, and the hybrid hasn't tested any other charge. The valence-band top is the perfect cell's highest level, moved by r²SCAN's step from its k-point to the true top, and the gap of 3.1 eV is HSE06's by our DFT code.", "As the Fermi level rises through the gap, the defect's charge goes from 0 to −1. (0/−1) lies 0.41 eV above the valence-band top and 2.68 eV below the conduction-band bottom. No positive state was found to be stable in the gap.", "Counting from the valence-band top, the study from r²SCAN's energies, in the same gap, has (0/−1) at 0.70 eV.", "At a charge of −1, it has 4 S at 2.40 Å, where Zn had 4 S at 2.35 Å. At a charge of 0, with one unpaired electron and 62% of the atoms' spin on one Ag and two S, it has 4 S at 2.38 to 2.51 Å, where Zn had 4 S at 2.35 Å.", "HSE06 often makes so wide a gap too narrow, by a few tenths of an eV or, in the widest, by over 2 eV, so levels may lie further from one edge or both than is given, and one just inside the true gap may be missed."]}, "run_times": {"this_property": ["Our DFT code, r²SCAN single point (8 atoms, 75 k-points): 6 s on 4 vCPUs (AMD EPYC).", "Our DFT code, HSE06 single point with band energies (8 atoms, 75 k-points, bands at 3 k-points): 30 s on 16 vCPUs (AMD EPYC).", "Our DFT code, r²SCAN single point with band energies (8 atoms, 147 k-points, bands at 4 k-points): 8 s on 4 vCPUs (AMD EPYC).", "Our DFT code, r²SCAN DFPT Γ-point phonons, permittivity and Born charges with their ground state (8 atoms, 5×5×5 k-mesh, further k-points of its own for the field's response): 22 s on 16 vCPUs (AMD EPYC).", "pydefect, finite-size charge corrections, 12 runs: 3 to 4 s each on 4 vCPUs (AMD EPYC), summing to 40 s.", "Its runs, timed or not, include those on the perfect crystal, and the semilocal search for the defect's structures."]}}